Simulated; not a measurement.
{"formula": "Y4Pd3Sn", "space_group": "Pmm2", "property": "Mössbauer parameters", "of": {"nucleus": "119Sn"}, "method": {"name": "r²SCAN", "program": "dft", "known_error": "In our tests its isomer shifts missed 27 measured ones by 0.12 mm/s on average, and its splittings were typically a quarter off, and too large for tin(II)."}, "notes": ["The parameters are for atoms at rest. Velocities are for the γ ray of 23.87 keV. The splitting has the sign of eQVzz, for the excited level's tabulated quadrupole moment Q of −132 mb (Stone, IAEA, INDC(NDS)-0833, 2021).", "The isomer shift is against CaSnO₃ or SnO₂, from the density at the nucleus by a straight line that is fitted to the measured shifts of 27 sites. How well it ranks similar crystals hasn't been tested.", "Spin–orbit coupling is left out, which can move the gradients at and beside Sn. In our tests it moved some heavy elements' by next to nothing, and Bi's in Bi₂Se₃ by over half."], "values": {"sites": {"Sn": {"isomer_shift_mm_per_s": 1.83, "quadrupole_splitting_mm_per_s": -0.23, "Vzz_1e21_V_per_m2": 2.67, "asymmetry": 0.37, "Vzz_axis": "along a"}}}, "structure": {"cell": {"a": 3.907, "b": 4.526, "c": 10.744}, "sites": [["Y", "1a", 0, 0, 0], ["Y", "1b", 0, 0.5, 0.2985], ["Y", "1c", 0.5, 0, 0.51], ["Y", "1d", 0.5, 0.5, 0.7719], ["Pd", "1a", 0, 0, 0.7265], ["Pd", "1b", 0, 0.5, 0.5637], ["Pd", "1c", 0.5, 0, 0.2335], ["Sn", "1d", 0.5, 0.5, 0.0663]], "relaxed_in": "r²SCAN", "starting_structure": "a guess, made by putting other elements into a known structure and scaling its cell"}, "ground_state": {"method": "r²SCAN", "program": "dft", "energy_above_hull_meV_per_atom": 47, "magnetic_order": "none"}, "notes_on_the_results": {"notes": ["At Sn, a coarser mesh of k-points changes the quadrupole splitting by 0.02 mm/s.", "By Löwdin's projections, Sn's valence shell holds 1.35 s and 3.30 p electrons, of which the p orbital along the axis of Vzz holds 1.04 electrons, and the two across it 1.13 each on average. These counts move charge from anions to cations, so they compare only between sites with like neighbours, and to about 0.03 electron. In our tests an imbalance of under 0.2 electron followed the gradient poorly. In a few test crystals an s electron was worth about +3.6 mm/s of shift, and a p electron −0.4."]}, "run_times": {"this_property": ["r²SCAN single point with electric field gradients, 2 runs (8 atoms): 20 s (960 k-points) and 40 s (2,184 k-points) on 16 vCPUs (AMD EPYC).", "r²SCAN single point (8 atoms, 480 k-points): 66 s on 4 vCPUs (AMD EPYC).", "Together these used 20 vCPU-minutes."]}}